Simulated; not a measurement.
{"formula": "Sr3Ir4Sn13", "space_group": "Pm-3n", "property": "relaxed structure and formation energy", "method": {"name": "r²SCAN", "program": "dft", "known_error": "On alloys and other crystals with few anions or none in our tests, it missed measured formation enthalpies by 0.05 eV per atom and volumes by 1.5% on average. Its competing phases and elements may have used any of our builds. Put on one zero, their energies agreed within 0.13 meV per atom in nine of ten, but about one magnetic run in fifty ended in another state."}, "notes": ["A learned potential took the relaxation's first steps, and DFT finished it. No distortion of lower symmetry was looked for, except any that an order of spins or orbitals brings, so the crystal may be unstable against one.", "The values with spin–orbit coupling rest on a further run, with no atom moved. All the others leave it out.", "The hull is built from a list of measured and predicted phases of these elements, in the same method. Most of those were relaxed by a learned potential and then loosely by DFT, which in a few left the potential's cell as it was.", "In our tests the cohesive energies of 22 transition metals missed by 0.4 eV per atom on average, and a compound carries its elements' errors in proportion.", "The states at the Fermi level are averaged over about 0.1 eV.", "A label such as Sn1 counts that element's sites, in the structure's order.", "The formation energy is relative to fcc Sr (ferromagnetic in r²SCAN, unlike the real metal; the moments lower that metal by about 8 meV per Sr atom), fcc Ir and grey Sn.", "Our list of phases has no other structure of this formula, so none was compared.", "r²SCAN puts grey tin, the reference for Sn, about 0.1 eV per atom too far below white tin, the metal (against the real difference in Mehl et al., arXiv:2010.07168). So a metal's formation energy can be about 0.1 eV too high for each Sn atom, as our fit to measured intermetallics also finds, with a wide scatter. That changes its energy above the hull only where elemental Sn is a competing phase."], "values": {"formation_energy_eV_per_atom": -0.455, "energy_above_hull_meV_per_atom": 0, "cohesive_energy_eV_per_atom": 4.27, "band_gap_eV": 0.0, "states_at_fermi_level_per_eV_per_atom": 0.5, "unenhanced_sommerfeld_coefficient_mJ_per_K2_per_mol_of_atoms": 1.17, "density_g_per_cm3": 8.89, "volume_Å3_per_atom": 24.05, "magnetic_order": "none", "formation_energy_with_spin_orbit_eV_per_atom": -0.447, "band_gap_with_spin_orbit_eV": 0.0, "states_at_fermi_level_with_spin_orbit_per_eV_per_atom": 0.49, "dimensions_of_bonding": 3, "is_polar": false, "nearest_neighbours_Å": {"Ir–Sn": 2.69, "Sn–Sn": 3.01, "Sr–Sn": 3.47}, "neighbours": {"Sr": "12 Sn (4 at 3.47 and 8 at 3.51 Å) and 4 Ir at 3.49 Å", "Ir": "6 Sn at 2.69 Å and 3 Sr at 3.49 Å", "Sn1": "12 Sn at 3.31 Å [icosahedron]", "Sn2": "2 Ir at 2.69 Å (133° apart), 4 Sn (1 at 3.01, 1 at 3.31 and 2 at 3.41 Å) and 3 Sr (1 at 3.47 and 2 at 3.51 Å)"}, "lowest_mixture_of_other_formulas": [{"formula": "IrSn2", "space_group": "Fm-3m", "share_of_atoms": 0.45, "formation_energy_eV_per_atom": -0.298, "structure_is_from": "the Materials Project"}, {"formula": "SrSn2", "space_group": "P6_3mc", "share_of_atoms": 0.375, "formation_energy_eV_per_atom": -0.604, "structure_is_by_analogy": true}, {"formula": "SrIr2Sn4", "space_group": "Pnma", "share_of_atoms": 0.175, "formation_energy_eV_per_atom": -0.496, "structure_is_from": "Alexandria"}], "energy_above_that_mixture_meV_per_atom": -8}, "measured": ["Measured: band gap 0 eV (Pr3Rh4Sn13 type, cP40, a metal, no gap)."], "structure": {"cell": {"a": 9.872}, "sites": [["Sr", "6c", 0.25, 0, 0.5], ["Ir", "8e", 0.25, 0.25, 0.25], ["Sn", "2a", 0, 0, 0], ["Sn", "24k", 0, 0.1524, 0.2989]], "relaxed_in": "r²SCAN", "before_relaxation": {"source": "a calculated one from the Materials Project", "space_group": "Pm-3n", "cell": {"a": 9.88}, "sites": [["Sr", "6c", 0.25, 0, 0.5], ["Ir", "8e", 0.25, 0.25, 0.25], ["Sn", "2a", 0, 0, 0], ["Sn", "24k", 0, 0.1523, 0.299]]}}, "notes_on_the_results": {"notes": ["The relaxed crystal is itself among the listed phases, one from the Materials Project, and the Materials Project or the COD lists a sample in its space group.", "No moments survive from a start with parallel spins."]}, "run_times": {"relaxation_and_ground_state": ["The learned potential PET-MAD, first guess at the structure, which DFT may not use (40 atoms): 15 s on 4 vCPUs (AMD EPYC).", "r²SCAN single point, 2 runs (40 atoms, spin-polarised): 15 s (32 k-points, light settings) and 18 s (3×3×3 k-mesh) on 16 vCPUs (AMD EPYC).", "r²SCAN single point (40 atoms, 32 k-points, light settings): 27 s on 4 vCPUs (AMD EPYC).", "r²SCAN relaxation, 2 runs (40 atoms): 28 s (54 k-points, 5 steps) and 43 s (5×5×5 k-mesh, 2 steps) on 16 vCPUs (AMD EPYC).", "r²SCAN single point with band energies, 2 runs (40 atoms, 54 k-points, bands at 19 k-points): 20 to 30 s each on 16 vCPUs (AMD EPYC).", "r²SCAN single point with density of states (40 atoms, 3×3×3 k-mesh, 6×6×6 k-mesh for the density of states): 27 s on 16 vCPUs (AMD EPYC).", "r²SCAN+SOC single point with density of states (40 atoms, 3×3×3 k-mesh, 6×6×6 k-mesh for the density of states): 80 s on 16 vCPUs (AMD EPYC).", "Together these used 72 vCPU-minutes."]}}